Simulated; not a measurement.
{"formula": "Na4SnO4", "space_group": "P-1", "property": "spin–orbit splittings at the band edges", "method": {"name": "r²SCAN with spin–orbit coupling", "program": "dft", "known_error": "In our tests on 11 semiconductors with no atom heavier than tellurium, r²SCAN's split-off energies were typically 5% under the measured ones (in Carrier and Wei, arXiv:cond-mat/0403409), while its gaps are usually too narrow, and its spin splittings have had only one test against measurement (Sakano et al., arXiv:1205.3005)."}, "notes": ["The bands, and so the gap, were made self-consistent with spin–orbit coupling, with no atom moved.", "The crystal has an inversion, which with time reversal keeps every level twofold, so no band's spins are split.", "The remaining notes are on the crystal's structure and ground state.", "The gap in r²SCAN is typically 20 to 30% too narrow, by our tests."], "values": {"r²SCAN_gap_without_the_coupling_eV": 2.75, "r²SCAN_gap_with_the_coupling_eV": 2.75, "valence_top_at": "Γ", "conduction_bottom_at": "Γ", "valence_spin_splitting_meV": 0, "valence_spin_splitting_coefficient_α_eV_Å": 0, "conduction_spin_splitting_meV": 0, "conduction_spin_splitting_coefficient_α_eV_Å": 0}, "structure": {"cell": {"a": 5.859, "b": 5.871, "c": 8.818, "alpha": 82.22, "beta": 71.16, "gamma": 68.53}, "sites": [["Na", "2i", 0.0195, 0.2644, 0.4359], ["Na", "2i", 0.112, 0.7205, 0.1956], ["Na", "2i", 0.255, 0.2433, 0.0076], ["Na", "2i", 0.4379, 0.2485, 0.596], ["Sn", "2i", 0.3405, 0.7212, 0.7648], ["O", "2i", 0.1244, 0.517, 0.8045], ["O", "2i", 0.2012, 0.986, 0.6201], ["O", "2i", 0.3221, 0.4797, 0.372], ["O", "2i", 0.3506, 0.8401, 0.9573]], "relaxed_in": "r²SCAN", "starting_structure": "a measured one from the Crystallography Open Database"}, "ground_state": {"method": "r²SCAN", "program": "dft", "energy_above_hull_meV_per_atom": 26, "magnetic_order": "none"}, "notes_on_the_results": {"notes": ["Without the coupling, neither edge is a threefold level that lies clear of the other bands, so no split-off energy is given."]}, "run_times": {"this_property": ["r²SCAN+SOC single point with band energies (18 atoms, 32 k-points, with a search for the band edges over many further k-points): 20 s on 16 vCPUs (AMD EPYC)."]}}